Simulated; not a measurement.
{"formula": "Ni6ZnGe", "space_group": "P-6m2", "property": "altermagnetism and spin splitting", "method": {"name": "r²SCAN", "program": "dft", "known_error": "Its classing of a given order agreed with a second analysis for all 137 antiferromagnets in our tests, so it is as sure as the calculated order and structure."}, "caution": "The crystal's structure or ground state is in some doubt; see the notes after the results.", "structure": {"cell": {"a": 5.026, "c": 4.034}, "sites": [["Ni", "3j", 0.5023, 0.4977, 0], ["Ni", "3k", 0.8315, 0.1685, 0.5], ["Zn", "1a", 0, 0, 0], ["Ge", "1d", "1/3", "2/3", 0.5]], "relaxed_in": "r²SCAN", "starting_structure": "a calculated one from the Alexandria database"}, "values": {"is_altermagnet": false, "largest_spin_moment_within_a_sphere_μB": 0.41}, "ground_state": {"method": "r²SCAN", "program": "dft", "energy_above_hull_meV_per_atom": 22, "magnetic_order": "antiferromagnetic", "kind_of_order_is_decided_in_this_method": false}, "notes_on_the_results": {"notes": ["In the calculated order, spins are parallel out to 2.48 Å, and opposed in 2/3 of the Ni2–Ni2 pairs at 2.54 Å and in 2/3 of the Ni1–Ni1 pairs at 2.55 Å. An element's sites are numbered as they come in the structure. The real crystal's pattern can be another.", "It isn't an altermagnet, since a translation takes one spin's atoms to the other's, which makes the two spins' bands the same at every k-point. None of the orders that were searched is one.", "The remaining notes are on the crystal's structure and ground state.", "The magnetic order is undecided, since the lowest states are too close to rank with confidence. DFT often gives a metal weak moments that the real one lacks, so this one's may not be real.", "In its magnetic order, a distortion strains the crystal by up to 0.3%, which is averaged out in the structure that is given."]}}